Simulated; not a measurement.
{"formula": "EuTe", "space_group": "Fm-3m", "property": "relaxed structure and ground state", "method": {"name": "r²SCANh", "program": "our DFT code", "in_general": "The crystal is relaxed with density functional theory in our DFT code, a plane-wave PAW code, using r²SCANh, a hybrid of r²SCAN with a tenth of exact exchange, with spin. DFT starts from a learned potential's guess (PET-MAD or PET-OMat) where that lies near the starting structure, and from the starting structure too where the guess goes far. A few collinear magnetic orders are tried wherever a moment survives, and the relaxation keeps the starting symmetry unless such an order lowers it. All this is at 0 K, for perfectly ordered crystals, without zero-point energy, spin–orbit coupling, a Hubbard U or long-range dispersion forces. Here r²SCAN relaxes each crystal first and searches its magnetic orders. r²SCANh then relaxes it again on a coarser k-mesh, and its energy is corrected to the usual mesh by the change that r²SCAN shows between the two. That leaves an error of about 2 meV per atom in an insulator, and up to 20 in a metal. Where both functionals give a crystal no moments and a gap of over 0.15 eV, and r²SCAN shows that the coarser mesh displaces its structure, that is corrected in the same way.", "caveats": ["Spin–orbit coupling, which is left out, may narrow this gap. In our tests on 257 tellurides, pooled over methods from PBE and r²SCAN to hybrids and G₀W₀, it took 0.2 eV off the gap in the median, and up to 0.6.", "With divalent europium a hybrid's gap can depend on the code. In HSE06, on the same structures of 18 such crystals, VASP's gap was 6 to about 75% narrower than that of our DFT code, with a median of 13%. The difference was mostly about 0.2 eV, so it matters most in narrow gaps. Our DFT code is probably nearer to HSE06's own result, since its all-electron and PAW gaps agreed within 3% in three such crystals, though no independent code has confirmed that."]}, "notes": ["Eu's 4f electrons are in the valence. Functionals often place such levels poorly, and we haven't tested r²SCANh on them."], "caution": "Some of these results are doubtful; see the notes after them.", "structure": {"cell": {"a": 6.611}, "sites": [["Eu", "4a", 0, 0, 0], ["Te", "4b", 0.5, 0.5, 0.5]], "relaxed_in": "r²SCANh", "starting_structure": "a measured one from the Crystallography Open Database", "before_relaxation": {"space_group": "Fm-3m", "cell": {"a": 6.572}, "sites": [["Eu", "4a", 0, 0, 0], ["Te", "4b", 0.5, 0.5, 0.5]]}}, "values": {"volume_Å3_per_atom": 36.12, "density_g_per_cm3": 6.43, "formation_energy_eV_per_atom": -2.036, "band_gap_eV": 1.0, "least_direct_gap_eV": 1.14, "magnetic_order": "antiferromagnetic", "net_spin_moment_μB_per_formula_unit": 0.0, "largest_atomic_spin_moment_μB": 6.96}, "measured": ["Measured at an unlisted temperature: a = 6.572 Å (Klemm and Senff, Zeitschrift für anorganische und allgemeine Chemie, 1939; COD 1010578). Cells that old were often given in kX units, and so may be 0.2% too short. The relaxed volume is 1.8% larger."], "notes_on_the_results": {"notes": ["Relaxed EuTe: space group Fm-3m, 2 atoms in the primitive cell, 36.12 Å³ per atom, 6.43 g/cm³", "Neighbours: Eu has 6 Te at 3.31 Å [EuTe₆ octahedron]. Te has 6 Eu at 3.31 Å.", "Formation energy: −2.036 eV per atom, from distorted bcc Eu (space group Cmme, antiferromagnetic in the lowest state that our search found in r²SCANh) and trigonal Te (space group P3_121).", "Magnetism: antiferromagnetic, with no net moment. Spins are opposed in half of the Eu–Eu pairs at 4.67 Å and in all at 6.61 Å. The spins form alternating (111) layers, 3.8 Å apart. The pairs that Te bridges at over 140° are Eu–Te–Eu at 6.61 Å (180°), all opposed. The moments within atomic spheres, whose radii are about 0.4 of each atom's shortest bond and so grow with it, are Eu ±6.96 μB. r²SCAN searched the magnetic orders from five collinear starts, and its best with opposed spins was then relaxed in r²SCANh, as were parallel spins. In r²SCANh it lies 1.2 meV per Eu below them. In r²SCAN itself, the best order with opposed spins lies 8.5 meV per Eu above parallel spins.", "r²SCANh began from r²SCAN's result, and ran on a coarser k-mesh. r²SCAN makes this crystal a metal, unlike r²SCANh, so it can't correct the energy for that mesh, which may leave it off by a few meV per atom.", "r²SCAN had relaxed the crystal to 35.31 Å³ per atom.", "Band gap (r²SCANh): 1.00 eV, indirect. The least direct gap is 1.14 eV. That is in the zone of the magnetic cell, which is twice as large as the crystal's primitive cell and folds its bands. Spin–orbit coupling, which is left out, may narrow this gap. In our tests on 257 tellurides, pooled over methods from PBE and r²SCAN to hybrids and G₀W₀, it took 0.2 eV off the gap in the median, and up to 0.6. On this structure r²SCAN has no gap."]}, "run_times": {"this_calculation": ["Our DFT code, r²SCAN single point, 10 runs (spin-polarised): from 3 s (2 atoms, 5×5×5 k-mesh) to 59 s (8 atoms, 256 k-points, light settings) on 4 vCPUs (Intel Xeon), summing to 3.1 min.", "Our DFT code, r²SCAN single point (8 atoms, 256 k-points, spin-polarised, light settings): 23 s on 16 vCPUs (Intel Xeon).", "Our DFT code, r²SCAN relaxation, 3 runs (2 atoms, spin-polarised): from 24 s (11×11×11 k-mesh, 4 steps) to 34 s (14×14×14 k-mesh, 3 steps) on 4 vCPUs (Intel Xeon), summing to 83 s.", "Our DFT code, r²SCAN relaxation (4 atoms, 1,372 k-points, spin-polarised, 4 steps): 22 s on 16 vCPUs (Intel Xeon).", "Our DFT code, r²SCAN+U single point, 8 runs (spin-polarised): from 4 s (2 atoms, 5×5×5 k-mesh) to 35 s (8 atoms, 64 k-points, light settings) on 4 vCPUs, summing to 88 s.", "Our DFT code, r²SCANh single point, 6 runs (spin-polarised): from 34 s (4 atoms, 108 k-points) to 15 min (4 atoms, 432 k-points) on 16 vCPUs (Intel Xeon), summing to 27 min.", "Our DFT code, PBEsol+U single point, 4 runs (spin-polarised): from 2 s (2 atoms, 4×4×4 k-mesh) to 3 s (4 atoms, 25 k-points) on 4 vCPUs (Intel Xeon), summing to 9 s.", "Our DFT code, PBEsol+U search for the lowest filling of the orbitals (2 atoms, 4×4×4 k-mesh, spin-polarised, light settings): 3 s on 4 vCPUs (Intel Xeon).", "Our DFT code, r²SCANh relaxation, 2 runs (spin-polarised, 4 steps): 4.4 min (2 atoms, 864 k-points) and 16 min (4 atoms, 432 k-points) on 16 vCPUs (Intel Xeon).", "Our DFT code, r²SCAN single point with band energies, 3 runs (4 atoms, 1,372 k-points, spin-polarised): from 11 s (bands at 8 k-points) to 36 s (bands at 154 k-points) on 16 vCPUs (Intel Xeon), summing to 77 s.", "Together these used 14 vCPU-hours."]}}